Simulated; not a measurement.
{"formula": "MoSi2", "space_group": "I4/mmm", "property": "the thermal expansion, the Grüneisen parameter, and the volume and bulk modulus when warm", "method": {"name": "quasi-harmonic phonons, starting from the crystal as relaxed in r²SCAN", "program": "The DFT code; the learned potential PET-OMAD; the learned potential PET-MAD; the learned potential PET-OMat", "settings": {"functional": "r2SCAN", "axes": false}, "run_in": "r²SCAN", "by_quantity": ["bulk modulus: r²SCAN, Reuss's bound at 300 K", "Grüneisen parameter: r²SCAN, quasi-harmonic to first order, at 300 K", "heat capacity: r²SCAN, quasi-harmonic to first order, at constant pressure, with the electrons' part, if any, at 300 K", "linear thermal expansion: r²SCAN, quasi-harmonic to first order, at 300 K; a mean over directions", "mean linear thermal expansion: r²SCAN, quasi-harmonic to first order; a mean over directions"], "in_general": "Phonons at a few wavevectors are calculated with the crystal pulled and pushed, after relaxing it in the chosen functional. Grüneisen's relation gives the expansion, at the volume of 0 K. Further anharmonicity and magnetic disorder are left out. For 50 simple crystals at 300 K, PBEsol and r²SCAN were typically 5–10% off measurement, and one time in ten a quarter off (Adachi, 2009; Corruccini and Gniewek, 1961; others). The DFT code gives the forces and stresses. Our own scripts take the compliance and the phonons by finite differences, and sum over the modes. Learned potentials, on structures that they relaxed, usually guide the choice of wavevectors and swelling.", "caveats": ["Learned potentials only chose its wavevectors and screened its stability.", "This first-order formula was chosen here over the full quasi-harmonic one because it matched measured expansions better, and this crystal may have been among those compared."]}, "values": {"mean_linear_thermal_expansion_at_300_K_by_r²SCAN_in_10⁻⁶/K": 6.7, "mean_linear_thermal_expansion_from_300_to_1000_K_by_r²SCAN_in_10⁻⁶/K": 7.6, "mean_Grüneisen_parameter_at_300_K_by_r²SCAN": 1.65, "thermal_pressure_coefficient_at_300_K_by_r²SCAN_in_MPa/K": 4.32, "Reuss_bulk_modulus_at_300_K_by_r²SCAN_in_GPa": "210.7 (and 217.5 at 0 K without vibrations)", "heat_capacity_at_constant_pressure_at_300_K_by_r²SCAN_in_J/(K·mol_of_atoms)": 21.4, "volume_at_300_K_with_vibrations_by_r²SCAN_in_Å³_per_atom": "13.47 (and 13.36 without them)", "mean_linear_thermal_expansion_at_300_K_in_the_full_quasi-harmonic_approximation_by_r²SCAN_in_10⁻⁶/K": 6.9, "share_of_the_positive_part_of_the_expansion_at_300_K_that_modes_with_a_negative_Grüneisen_parameter_cancel_by_r²SCAN_in_%": 0}, "structure": {"cell": {"a": 3.202, "c": 7.819}, "sites": [["Mo", "2a", 0, 0, 0], ["Si", "4e", 0, 0, 0.3353]], "relaxed_in": "r²SCAN", "starting_structure": "a measured one from the Crystallography Open Database"}, "notes_on_the_results": {"notes": ["Thermal expansion, quasi-harmonic to first order, in the DFT code with r²SCAN. The phonons are frozen waves at 9 special wavevectors, in supercells of up to 12 atoms, with the crystal pulled and pushed by up to 0.8%. The wavevectors were chosen by the learned potentials PET-OMAD and PET-MAD, which give 7.4 and 8.0 × 10⁻⁶/K for the mean coefficient, on structures that the potentials relaxed and DFT didn't. In our tests such a set typically missed a denser one's mean coefficient by 1%, and one time in ten by 4%.", "At 300 K the mean linear coefficient is 6.7 × 10⁻⁶/K. The mean coefficient is 2.4 at 100 K, 5.5 at 200 K, 7.3 at 400 K, 7.5 at 500 K, 7.7 at 700 K, 7.9 at 1000 K and 7.9 at 1300 K, and averages 7.6 from 300 to 1000 K. The modes and the stiffness are kept as at 0 K, so a real crystal's coefficient usually rises further when hot.", "At 300 K the coefficient is the mean Grüneisen parameter, 1.65, times the heat capacity, 2.62 J/(K cm³), over three times the bulk modulus, 213.4 GPa by Reuss's bound, all at the volume that zero-point motion gives at 0 K. The first two multiply to the thermal pressure coefficient, by which the pressure rises at fixed volume: 4.32 MPa/K. The full quasi-harmonic approximation, which lets the crystal soften as it swells and here, as a simplification, takes each frequency as a straight line in the strain, gives 6.9 × 10⁻⁶/K, which is no surer.", "The lowest third of the modes, at 210 cm⁻¹ on average and with 66% of their kinetic energy on Mo, have a Grüneisen parameter of 1.43, and add 2.1 × 10⁻⁶/K to the mean coefficient. For the middle third (284 cm⁻¹, 72% on Si) those are 1.83 and 2.5, and for the highest (381 cm⁻¹, 94% on Si) 1.72 and 2.1. In our test, a finer set of wavevectors typically moved such a parameter by under 0.1, but by up to 0.4, and a frequency by up to 6%. No mode at these wavevectors has a negative Grüneisen parameter.", "Zero-point motion changes the static crystal's volume by +0.51%, and warming to 300 K by a further +0.33%, which makes 13.47 Å³ per atom. That takes the bulk modulus from the static crystal's 217.5 GPa to 210.7. The heat capacity at 300 K is 21.2 J/(K·mol of atoms) at constant volume, and 21.4 at constant pressure. Of each, 0.1 is the electrons'.", "The calculated modes' frequencies follow, in cm⁻¹ at the volume of 0 K, with each one's Grüneisen parameter under an even pressure in brackets. At q = (0, 0, 1/2), which stands for 6.2% of the zone: 2 × 118 (1.16), 179 (1.69), 2 × 271 (1.87), 2 × 319 (2.22), 391 (1.51), 434 (1.29). At q = (1/4, 0, 1/4), which stands for 12.5% of the zone: 141 (1.18), 143 (1.68), 208 (1.56), 269 (2.07), 300 (1.75), 302 (2.19), 317 (1.84), 398 (1.47), 438 (1.56). At q = (1/4, 0, 3/4), which stands for 12.5% of the zone: 184 (1.66), 194 (1.18), 249 (1.93), 252 (1.42), 277 (1.81), 308 (2.18), 319 (1.88), 376 (1.69), 434 (1.47). At q = (1/2, 0, 0), which stands for 12.5% of the zone: 191 (2.24), 219 (1.30), 255 (2.32), 264 (1.32), 265 (1.72), 294 (1.83), 340 (1.39), 354 (2.08), 456 (1.56). At q = (1/4, 1/4, 1/2), which stands for 12.5% of the zone: 192 (0.87), 200 (1.44), 258 (1.62), 269 (1.98), 277 (1.85), 296 (1.77), 352 (2.02), 395 (1.65), 400 (1.51). At q = (1/4, 1/4, 0), which stands for 6.2% of the zone: 156 (0.61), 176 (1.42), 248 (1.96), 250 (1.84), 280 (2.14), 319 (2.17), 356 (1.85), 362 (1.17), 436 (1.56). At q = (1/4, 1/4, 1), which stands for 6.2% of the zone: 239 (1.60), 244 (1.53), 244 (1.22), 255 (1.34), 281 (1.96), 302 (1.52), 345 (2.24), 354 (1.89), 416 (1.50). At q = (1/2, 1/4, 1/4), which stands for 25.0% of the zone: 216 (1.32), 233 (1.40), 250 (1.58), 268 (1.61), 284 (1.56), 311 (1.78), 352 (1.87), 373 (1.80), 414 (1.64). At q = (1/2, 1/2, 1/2), which stands for 6.2% of the zone: 226 (1.69), 2 × 235 (0.74), 2 × 287 (1.88), 323 (1.81), 2 × 381 (1.83), 382 (1.53). Here q is in the reciprocal axes of the conventional cell.", "In DFT the crystal is stable at the wavevectors that were calculated, near the volume that zero-point motion gives it, and hasn't been tested elsewhere. The electrons are smeared by 0.25 eV, which can hide an instability that comes from states near the Fermi level. The crystal is stable throughout the zone in the learned potentials PET-OMAD, PET-MAD and PET-OMat, on structures that the potentials relaxed and DFT didn't. Left out are defects, melting and other changes of phase, and any anharmonicity beyond the modes' shift with strain."], "on_the_method": {"caveats": ["The wavevectors were chosen by the learned potentials PET-OMAD and PET-MAD, which give 7.4 and 8.0 × 10⁻⁶/K for the mean coefficient, on structures that the potentials relaxed and DFT didn't. In our tests such a set typically missed a denser one's mean coefficient by 1%, and one time in ten by 4%.", "For the middle third (284 cm⁻¹, 72% on Si) those are 1.83 and 2.5, and for the highest (381 cm⁻¹, 94% on Si) 1.72 and 2.1. In our test, a finer set of wavevectors typically moved such a parameter by under 0.1, but by up to 0.4, and a frequency by up to 6%."]}}, "run_times": {"this_calculation": ["The learned potential PET-OMAD, relaxation, and quasi-harmonic phonons in supercells (3-atom unit cell): 21 s on 4 vCPUs (Intel Xeon).", "The learned potential PET-MAD, relaxation, and quasi-harmonic phonons in supercells (3-atom unit cell): 38 s on 4 vCPUs (Intel Xeon).", "The learned potential PET-OMat, relaxation, and quasi-harmonic phonons in supercells (3-atom unit cell): 21 s on 4 vCPUs (Intel Xeon).", "r²SCAN single point, 12 runs: from 4 s (3 atoms, 3,888 k-points) to 23 s (12 atoms, 168 k-points) on 4 vCPUs (AMD EPYC), summing to 1.8 min.", "r²SCAN single point, 44 runs (12 atoms): from 5 s to 17 s (both of those: 180 k-points) on 16 vCPUs, summing to 6.2 min.", "Together these used 1.9 vCPU-hours."]}}